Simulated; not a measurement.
{"formula": "LaBS3", "space_group": "C2/m", "property": "Bader charges", "method": {"name": "r²SCAN, with Bader's analysis of the density", "program": "our DFT code", "known_error": "In our tests on over 100 crystals, our DFT code's and VASP's mean charges of an element differed by 0.01 e in the median, and by about 0.3 e at most, in perchlorates, where our DFT code's match a calculation with all the electrons."}, "notes": ["Sites are numbered by element in the order of the structure's list, and are given only where an element's atoms differ by 0.05 e or more.", "A Bader charge is not an oxidation state: in a salt it's usually smaller, and in an alloy it also counts how the atoms share the space.", "Our own script averages the atoms' charges, and gives any maximum of the density on a bond between two like atoms of a non-metal or metalloid to those atoms.", "The remaining notes are on the crystal's structure and ground state.", "The gap in r²SCAN is typically 20 to 30% too narrow, by our tests."], "caution": "The crystal's structure or ground state is in some doubt; see the notes after the results.", "structure": {"cell": {"a": 10.349, "b": 8.309, "c": 4.576, "beta": 91.94}, "sites": [["La", "4i", 0.2012, 0, 0.7372], ["B", "4g", 0, 0.3394, 0], ["S", "4i", 0.4025, 0, 0.2108], ["S", "8j", 0.1187, 0.2101, 0.2243]], "relaxed_in": "r²SCAN", "starting_structure": "a calculated one from the Alexandria database"}, "values": {"mean_charges_e": {"La": 1.97, "B": 1.65, "S": -1.21}, "charges_of_unlike_sites_e": {"S1": -1.13, "S2": -1.25}, "mean_basin_volumes_Å3": {"La": 21.1, "B": 3.6, "S": 24.5}}, "ground_state": {"method": "r²SCAN", "program": "our DFT code", "energy_above_hull_meV_per_atom": 101, "magnetic_order": "none"}, "notes_on_the_results": {"notes": ["The remaining notes are on the crystal's structure and ground state.", "The crystal lies 101 meV per atom above another structure of this formula, one built by analogy with a form of PrBS₃, in space group Pna2_1."]}, "run_times": {"this_property": ["Our DFT code, r²SCAN single point with Bader charges (10 atoms, 192 k-points): 28 s on 4 vCPUs (Intel Xeon)."]}}